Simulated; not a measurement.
{"series": "Cl in place of the O on the dangling bonds in a stack of amorphous SiO₂ on monolayer MoS₂", "what_changes": "the site", "about": "These values are gathered from the members' own records, and the series may have further members that aren't given here. A pair of members is compared in the methods that have both. The methods disagree on it if two put it in opposite orders, each by more than any stated margin, and it's otherwise too close to tell if one is within that margin. Signs are counted likewise. A percentage is null where the mean size is within the margin. Agreement between methods doesn't show that they're right.", "quantities": [{"quantity": "the energy that passivation takes up, in eV, with atoms exchanged with their elements and the Fermi level at mid-gap in monolayer MoS₂", "methods_and_checks": ["Plane-wave PAW DFT, with waves that fade out about a cutoff of 510 eV and end at 561, the one k-point (¼, ¼, ¼) and 0.01 eV of Gaussian smearing. The meta-GGA r²SCAN and the screened hybrid HSE06 each relaxed all the atoms, at a fixed lattice. In this stack r²SCAN has rVV10 and HSE06 has D3(BJ), and the others have no dispersion. In the model that corrects for periodic images, the sheet has its bulk crystal's permittivities over one layer's spacing, and a further 0.6 Å of vacuum, with smoothed edges, parts it from the insulator on each side. That width was fitted to the far atoms' potentials in 58 charged states of such stacks with glasses, and in five with h-BN. The learned potential PET-MAD proposed the forms. Each defect is in its lowest held charge, and a group such as OH is whole unless a note says otherwise. A layer's band edges are calculated apart, in the same functional on a k-mesh, and lined up by the potential at its inner atoms. They are the bulk material's, and lack a thin layer's confinement, though a monolayer's are those of the lone sheet. A crystal's have r²SCAN's shift from spin–orbit coupling, which nothing else has, and a glass's lie in the tails of its bands. Against 10 measured activation energies of H₂'s reaction with dangling bonds and of the H's loss, with zero-point terms, HSE06 was 0.35 eV off on average (16% of their size). That missed our marks, but beat predicting no change between like cases. The others' mean misses were: HISS 0.36 eV (17%), r²SCAN 0.39 eV (18%). At the Si and Ge of a channel, its barriers counted from H₂ in the gas were on average 0.33 eV too low (21%), and its energies to free an H atom 0.48 eV too high (18%). Some of the measured barriers count from H₂ dissolved in the oxide, which could move that first error by 0.1 eV (6%) either way. Those are all in Si, SiGe, SiC or SiO₂, and no other material's, passivant's or step's energy was checked. r²SCAN's anharmonic X–H stretches were on average 2.6% from 12 measured ones, some of them on free surfaces. That failed our check, as it did no better between like cases than predicting no change. Against 10 measured levels of dangling bonds at Si and SiC under SiO₂, HSE06 was 0.58 eV off on average (28% of the gap). That failed our check, as it did no better between like cases than predicting no change. On Si its +1/0 levels were on average 0.31 eV too low (28%), and its 0/−1 levels 0.13 eV too high (12%). On SiC those of a C adatom over a second-layer C, which may not be the measured centre, were 2.01 eV too high (62%). Against 46 measured levels of main-group defects in bulk crystals, placed in the middle of such stacks' channels, HSE06 gave a value for 43, and was 0.13 eV off on average (7% of the gap). That missed our marks, but beat predicting no change between like cases. Against 24 measured levels of transition metals placed likewise, HSE06 was 0.18 eV off on average (13% of the gap). That passed our check. Against 9 measured levels in insulators, which are less surely assigned, HSE06 gave a value for 7, and was 0.54 eV off on average (8% of the insulator's calculated gap), mostly too low. That missed our marks, but beat predicting no change between like cases. Against 36 measured valence offsets at insulators, HSE06 was 0.73 eV off on average (36% of their size), mostly too low. That missed our marks, but beat predicting no change between like cases. HSE06's isotropic hyperfine couplings were a median of 22% from 9 measured ones. That missed our marks, but beat predicting no change between like cases. For amorphous SiO₂ on monolayer MoS₂, the HSE06 barrier for holes from MoS₂ into amorphous SiO₂, as a mean over its interfaces, is 1.17 eV (30%) under one laboratory's measurement. "], "members": [{"member": "a dangling bond on O, backed by one Si, at H176, 0.5 Å into the amorphous SiO₂ from interface 1, monolayer MoS₂ under amorphous SiO₂", "note": "At mid-gap HSE06 has the charge −1 when bare, and 0 with the passivant. Bare: In HSE06's charge +1 and 0 the whole sheet has slid along the film, as only so small a cell allows. That is in its energy. ", "HSE06": -0.87, "HISS": -0.73, "r²SCAN": -0.64}, {"member": "a dangling bond on O, backed by one Si, at H177, 1.5 Å into the amorphous SiO₂ from interface 1, monolayer MoS₂ under amorphous SiO₂", "note": "At mid-gap HSE06 has the charge −1 when bare, and 0 with the passivant.", "HSE06": -0.31, "HISS": -0.24, "r²SCAN": -0.09}], "agreement": {"margin": 0.05, "all methods": {"on_each_member's_sign": {"agree": 2, "disagree": 0}, "on_each_pair's_order": {"agree": 1, "disagree": 0}}, "HISS against HSE06": {"on_each_member's_sign": {"agree": 2, "disagree": 0}, "on_each_pair's_order": {"agree": 1, "disagree": 0}, "mean_difference": 0.105, "mean_absolute_difference_as_percent_of_the_mean_size": 17.8, "mean_absolute_difference_in_changes_between_members_as_percent_of_their_mean_size": 12.5}, "r²SCAN against HSE06": {"on_each_member's_sign": {"agree": 2, "disagree": 0}, "on_each_pair's_order": {"agree": 1, "disagree": 0}, "mean_difference": 0.225, "mean_absolute_difference_as_percent_of_the_mean_size": 38.1, "mean_absolute_difference_in_changes_between_members_as_percent_of_their_mean_size": 1.8}}}]}